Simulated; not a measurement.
{"material": "amorphous SiO₂/largely crystalline HfO₂ with an oxide layer of Ba, at 3.6×10¹⁴ cations/cm²", "family": "thinner and thicker dipole layers between amorphous silica and largely crystalline hafnia", "design": {"dopant": "Ba", "codopant": null, "share": 50, "cations": 4}, "added_cations_1e14_per_cm2": {"Ba": 3.63}, "method": "Learned potentials made this structure. NEP89 quenched the two films, and PET-MAD relaxed them, and then, with every mass set to 25 u, melted the middle of the stack at 5000 K, held it at 3200 K for 4.5 ps, cooled it to 1400 K in 9 ps and then to 100 K, and relaxed it. r²SCAN at 500 eV (PAW, Γ point, dipole correction) then relaxed it for up to 12 steps, towards 0.12 eV/Å. Atoms tagged 0 stayed where the potentials put them, and those tagged 2 moved as one body. The undoped stacks' and crystalline oxides' values were calculated beforehand in the DFT code, with the same PAW files. A threshold shift is the vacuum step of a blank, which is the same stack with a layer of HfO₂, less this stack's. The blank's layer has as many cations as this one. What HSE06 adds to the blank is taken from a blank with eight. No cell was tested for whether bonds still join the silica to the hafnia.", "check_against_measurements": "At this dose the method failed its check. With La, Al and Y, mean shifts from the blank were 0.165 V off, where predicting no shift gives 0.166, though the three came out in the measured order. From the stack with no layer, which wasn't the check's zero, they were 0.05 V off. The measured values were interpolated or scaled from other doses, and the other elements and quantities are unchecked at this one. No measured shift was compared for Ba.", "limits": "There is no silicon channel, gate metal or fixed charge, and the layer was put at the interface by hand. The potentials have no explicit long-range electrostatics. PET-MAD's energies favour large dipoles more than r²SCAN's do, so it probably exaggerates differences between layers. The slab's free faces can set its gap. The melt's height is fixed by an assumed volume for each oxide, which the added thickness mostly repeats.", "note": "This is one small glass. Its step scatters from glass to glass by 0.6 to 1.2 V, depending on the layer, so only the mean of many is a prediction. A state's shares are as the DFT code divides it among the atoms, and another division would give other shares.", "zero_of_the_shifts": "The blank only adds HfO₂ to HfO₂, which should shift nothing, yet its vacuum step lies 0.21 ± 0.05 V from that of the stack with no layer, for an unknown cause. So the zero of these shifts is unsure by about that much, and those from the blank were mostly more negative than the measured ones.", "threshold_shift_of_all_cells_V": {"mean": -0.871, "standard_error": 0.087, "cells": 127, "mean_from_the_stack_with_no_layer": -0.658}, "r2SCAN": {"vacuum_step_hafnia_less_silica_eV": -1.148, "slab_gap_eV": 3.902, "highest_filled_state_shares": {"O": 0.94, "Si": 0.04, "Hf": 0.0, "Ba": 0.01}, "lowest_empty_state_shares": {"O": 0.39, "Si": 0.0, "Hf": 0.61, "Ba": 0.0}, "threshold_shift_V": 0.484, "largest_force_left_eV_per_angstrom": 0.091, "dopants": {"Ba": {"effective_coordination_number": 4.42, "oxygen_bond_angstrom": 2.648, "share_of_its_oxygens_on_Si": 0.67, "share_of_its_oxygens_on_Hf": 0.47}}, "Si_O_Si_bridges": 43, "oxygens_on_one_Si": 10, "O_O_bonds": 0}, "structure_from_the_learned_potentials": {"cell_angstrom": [10.5, 10.5, 28.0], "elements": "O O O O O O O O O Si O O Si Si O Si Si Si O O O O O O O Si O O O O O Si O O O O O O O O O O Si Si Si O Si O O O Si O O O Si Si O O Si Si Si O Si O Si Si O O Si O Si Si O Hf O O Hf Hf Hf O O Hf Hf O O O O Hf O O O O Hf Hf Hf Hf Hf O O O O Hf Hf O O O Hf O Hf O O O Hf Hf O O Hf O O Hf O Hf O O O Hf Hf O O O O O O Hf O O O O O O O O O O Ba Ba O Ba O O Ba O", "tags": "01101110110101000101001000100111001000011100110111111101000100000100111121112212122111121122111111222112222212221121222222121221111122122212111111111111", "positions_angstrom": [[2.528, 2.356, 7.711], [9.277, 0.104, 10.74], [0.039, 1.894, 12.309], [9.384, 2.866, 5.438], [2.673, 1.685, 12.214], [1.565, 4.049, 11.978], [7.938, 1.441, 12.592], [5.701, 1.542, 8.097], [4.264, 2.045, 10.223], [2.006, 8.127, 9.828], [9.777, 0.232, 5.708], [1.861, 6.996, 10.913], [1.121, 2.605, 8.485], [9.414, 0.738, 12.276], [4.651, 5.591, 5.169], [5.046, 5.304, 8.323], [5.757, 1.38, 6.484], [9.908, 9.503, 9.715], [10.267, 6.33, 7.524], [7.444, 6.322, 14.499], [6.161, 8.542, 7.826], [0.676, 4.146, 8.329], [1.648, 7.899, 14.013], [8.3, 8.687, 6.157], [2.06, 7.514, 8.309], [2.782, 2.344, 6.093], [3.418, 8.976, 9.991], [6.246, 7.569, 5.383], [6.214, 5.723, 7.291], [7.347, 6.792, 9.475], [9.407, 8.048, 10.181], [8.666, 6.632, 10.417], [2.756, 3.814, 5.405], [6.211, 10.37, 6.009], [7.182, 4.035, 12.777], [10.495, 1.789, 7.644], [9.468, 9.701, 8.163], [2.093, 6.323, 6.0], [4.251, 1.66, 5.871], [5.855, 8.56, 10.59], [1.247, 2.186, 10.023], [3.986, 8.188, 12.525], [6.706, 8.83, 6.329], [8.045, 3.649, 6.025], [4.411, 9.056, 11.217], [5.304, 2.312, 12.632], [3.29, 5.213, 5.987], [3.179, 10.155, 14.198], [0.08, 5.386, 19.211], [4.819, 6.613, 9.256], [4.187, 1.504, 11.75], [5.472, 4.06, 9.215], [6.839, 2.405, 10.505], [4.76, 0.004, 11.793], [1.117, 7.121, 7.038], [6.703, 4.893, 14.123], [1.428, 1.684, 5.444], [7.371, 4.934, 5.197], [9.78, 4.975, 8.29], [1.367, 2.52, 11.624], [6.162, 5.963, 5.686], [6.855, 2.518, 6.048], [9.676, 9.382, 6.592], [8.59, 4.231, 7.465], [10.389, 1.69, 6.012], [6.067, 7.699, 9.209], [3.717, 4.89, 7.518], [0.492, 8.458, 6.347], [3.099, 8.529, 13.949], [9.381, 5.31, 9.804], [5.613, 2.46, 9.434], [6.87, 2.567, 12.149], [3.583, 9.062, 22.831], [3.73, 4.049, 17.26], [9.6, 10.085, 13.352], [1.914, 5.04, 17.224], [1.834, 2.662, 22.401], [1.835, 7.911, 22.399], [10.421, 4.192, 17.199], [7.086, 6.622, 22.768], [6.93, 3.95, 15.424], [3.584, 5.247, 21.301], [5.335, 7.91, 22.4], [10.424, 4.071, 15.36], [0.401, 2.363, 18.012], [2.127, 0.325, 16.805], [6.87, 8.881, 15.26], [0.088, 10.497, 21.3], [0.09, 0.114, 19.195], [8.838, 5.642, 17.115], [0.082, 3.812, 22.825], [5.333, 9.377, 21.011], [1.834, 1.066, 18.662], [5.139, 1.422, 18.736], [5.063, 6.796, 18.741], [9.068, 6.885, 18.656], [5.76, 7.138, 15.519], [5.256, 0.46, 16.892], [0.085, 6.623, 22.767], [3.586, 1.372, 22.773], [1.835, 4.126, 21.009], [7.036, 9.703, 17.073], [3.647, 0.83, 15.722], [8.837, 9.381, 21.008], [1.837, 1.4, 20.819], [8.838, 6.652, 20.813], [8.834, 2.66, 22.394], [0.085, 9.064, 22.825], [9.045, 1.321, 18.535], [7.082, 3.811, 22.82], [5.331, 1.398, 20.813], [7.086, 1.371, 22.764], [7.135, 4.427, 17.341], [1.836, 6.554, 18.659], [5.334, 6.649, 20.816], [8.247, 8.549, 18.131], [5.333, 2.661, 22.394], [8.834, 4.129, 21.006], [8.84, 1.401, 20.811], [0.084, 5.246, 21.299], [1.837, 6.648, 20.816], [7.085, 10.494, 21.298], [8.535, 3.183, 17.983], [3.585, 3.814, 22.827], [1.003, 9.43, 9.834], [7.084, 5.246, 21.299], [3.585, 10.496, 21.305], [0.353, 7.637, 17.927], [4.05, 7.895, 15.09], [7.038, 5.731, 19.072], [3.674, 5.272, 19.151], [3.624, 0.15, 19.24], [1.837, 9.375, 21.007], [8.836, 7.913, 22.396], [7.023, 0.497, 19.01], [3.584, 6.621, 22.771], [0.085, 1.372, 22.771], [5.332, 4.127, 21.005], [5.816, 8.047, 17.403], [7.085, 9.062, 22.824], [3.274, 2.522, 18.463], [5.633, 3.22, 17.999], [5.192, 5.508, 14.036], [3.366, 7.785, 18.609], [7.552, 8.674, 12.827], [3.655, 5.467, 11.796], [8.467, 6.486, 11.966], [0.165, 9.381, 15.693], [5.219, 5.609, 16.958], [8.659, 0.42, 16.84], [0.017, 5.619, 13.384], [3.596, 2.782, 15.72]]}, "structure_after_r2SCAN": {"cell_angstrom": [10.5, 10.5, 28.0], "elements": "O O O O O O O O O Si O O Si Si O Si Si Si O O O O O O O Si O O O O O Si O O O O O O O O O O Si Si Si O Si O O O Si O O O Si Si O O Si Si Si O Si O Si Si O O Si O Si Si O Hf O O Hf Hf Hf O O Hf Hf O O O O Hf O O O O Hf Hf Hf Hf Hf O O O O Hf Hf O O O Hf O Hf O O O Hf Hf O O Hf O O Hf O Hf O O O Hf Hf O O O O O O Hf O O O O O O O O O O Ba Ba O Ba O O Ba O", "tags": "01101110110101000101001000100111001000011100110111111101000100000100111121112212122111121122111111222112222212221121222222121221111122122212111111111111", "positions_angstrom": [[2.528, 2.356, 7.711], [9.256, 0.097, 10.706], [0.006, 1.819, 12.306], [9.384, 2.866, 5.438], [2.654, 1.616, 12.199], [1.506, 3.968, 11.994], [7.904, 1.284, 12.587], [5.701, 1.542, 8.097], [4.26, 1.993, 10.224], [1.986, 8.099, 9.829], [9.777, 0.232, 5.708], [1.846, 6.942, 10.876], [1.121, 2.605, 8.485], [9.408, 0.64, 12.266], [4.651, 5.591, 5.169], [5.046, 5.304, 8.323], [5.757, 1.38, 6.484], [9.87, 9.47, 9.715], [10.267, 6.33, 7.524], [7.463, 5.994, 14.576], [6.161, 8.542, 7.826], [0.676, 4.146, 8.329], [1.636, 7.544, 13.906], [8.3, 8.687, 6.157], [2.06, 7.514, 8.309], [2.782, 2.344, 6.093], [3.378, 8.98, 9.995], [6.246, 7.569, 5.383], [6.214, 5.723, 7.291], [7.298, 6.73, 9.482], [9.296, 8.049, 10.19], [8.62, 6.603, 10.427], [2.756, 3.814, 5.405], [6.211, 10.37, 6.009], [7.271, 3.889, 12.712], [10.495, 1.789, 7.644], [9.468, 9.701, 8.163], [2.093, 6.323, 6.0], [4.251, 1.66, 5.871], [5.842, 8.57, 10.552], [1.228, 2.154, 10.014], [4.004, 8.034, 12.45], [6.706, 8.83, 6.329], [8.045, 3.649, 6.025], [4.391, 9.002, 11.203], [5.311, 2.236, 12.614], [3.29, 5.213, 5.987], [3.05, 9.872, 14.104], [0.068, 4.913, 19.13], [4.786, 6.62, 9.233], [4.173, 1.443, 11.747], [5.448, 4.05, 9.228], [6.839, 2.328, 10.475], [4.726, -0.066, 11.836], [1.117, 7.121, 7.038], [6.697, 4.625, 14.085], [1.428, 1.684, 5.444], [7.371, 4.934, 5.197], [9.78, 4.975, 8.29], [1.338, 2.441, 11.623], [6.162, 5.963, 5.686], [6.855, 2.518, 6.048], [9.676, 9.382, 6.592], [8.59, 4.231, 7.465], [10.389, 1.69, 6.012], [6.054, 7.681, 9.196], [3.717, 4.89, 7.518], [0.492, 8.458, 6.347], [3.054, 8.25, 13.855], [9.372, 5.308, 9.803], [5.597, 2.444, 9.434], [6.877, 2.432, 12.115], [3.567, 8.575, 22.748], [3.72, 3.627, 17.181], [9.613, 9.94, 13.286], [1.895, 4.588, 17.137], [1.818, 2.174, 22.317], [1.818, 7.423, 22.315], [10.405, 3.717, 17.11], [7.07, 6.134, 22.684], [6.849, 3.565, 15.304], [3.567, 4.759, 21.217], [5.318, 7.422, 22.316], [10.404, 3.573, 15.28], [0.368, 1.904, 17.97], [2.093, -0.097, 16.726], [6.812, 8.558, 15.217], [0.071, 10.01, 21.216], [0.076, -0.358, 19.114], [8.842, 5.172, 17.024], [0.066, 3.325, 22.741], [5.317, 8.89, 20.928], [1.814, 0.608, 18.593], [5.104, 0.997, 18.658], [5.045, 6.335, 18.659], [9.046, 6.407, 18.574], [5.714, 6.824, 15.46], [5.226, 0.053, 16.823], [0.069, 6.135, 22.684], [3.569, 0.885, 22.69], [1.818, 3.639, 20.926], [7.01, 9.286, 17.065], [3.611, 0.446, 15.663], [8.82, 8.894, 20.924], [1.82, 0.912, 20.736], [8.821, 6.164, 20.73], [8.818, 2.172, 22.31], [0.069, 8.577, 22.741], [9.04, 0.88, 18.475], [7.065, 3.323, 22.737], [5.315, 0.91, 20.73], [7.069, 0.884, 22.681], [7.117, 3.984, 17.233], [1.808, 6.09, 18.575], [5.318, 6.162, 20.732], [8.19, 8.051, 18.072], [5.316, 2.173, 22.311], [8.817, 3.642, 20.922], [8.824, 0.914, 20.728], [0.067, 4.758, 21.215], [1.82, 6.161, 20.732], [7.068, 10.007, 21.215], [8.496, 2.707, 17.851], [3.568, 3.326, 22.743], [0.957, 9.371, 9.857], [7.067, 4.759, 21.215], [3.568, 10.008, 21.221], [0.324, 7.171, 17.854], [4.029, 7.646, 14.992], [7.025, 5.256, 18.975], [3.659, 4.799, 19.071], [3.607, -0.3, 19.161], [1.821, 8.887, 20.924], [8.819, 7.425, 22.312], [6.998, 0.041, 18.937], [3.568, 6.134, 22.687], [0.068, 0.884, 22.687], [5.316, 3.64, 20.921], [5.756, 7.655, 17.358], [7.068, 8.575, 22.741], [3.257, 2.062, 18.353], [5.613, 2.795, 17.916], [5.205, 5.275, 13.938], [3.343, 7.305, 18.535], [7.491, 8.635, 12.81], [3.57, 5.363, 11.767], [8.401, 6.444, 11.973], [0.154, 9.047, 15.606], [5.18, 5.205, 16.863], [8.669, -0.058, 16.802], [-0.174, 5.295, 13.422], [3.577, 2.384, 15.625]]}, "run_times": ["melt and quench of 2 cells with the learned potential PET-MAD, 64 runs (152 atoms): 2,449 to 5,325 s each on 4 vCPUs (AMD EPYC, Intel Xeon).", "r²SCAN relaxation, 127 runs (152 atoms): 85 to 1,193 s each on 16 vCPUs (AMD EPYC, Intel Xeon).", "HSE06 single point, 4 runs (152 atoms): 328 to 542 s each on 16 vCPUs (AMD EPYC)."]}